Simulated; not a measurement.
{"formula": "MnHP2O7", "space_group": "P2_1/c", "property": "Bader charges", "method": {"name": "r²SCAN+U (U = 1.7 eV on Mn), with Bader's analysis of the density", "program": "our DFT code", "known_error": "In our tests on over 100 crystals, our DFT code's and VASP's mean charges of an element differed by 0.01 e in the median, and by about 0.3 e at most, in perchlorates, where our DFT code's match a calculation with all the electrons."}, "notes": ["Sites are numbered by element in the order of the structure's list, and are given only where an element's atoms differ by 0.05 e or more.", "A Bader charge is not an oxidation state: in a salt it's usually smaller, and in an alloy it also counts how the atoms share the space.", "Our own script averages the atoms' charges, and gives any maximum of the density on a bond between two like atoms of a non-metal or metalloid to those atoms.", "The remaining notes are on the crystal's structure and ground state.", "In our tests on oxides, the gap in r²SCAN with a U missed measured ones by 0.5 eV on average, and was about as often too wide as too narrow.", "r²SCAN+U can choose the wrong magnetic order, or give one to a crystal that really has none."], "structure": {"cell": {"a": 4.943, "b": 12.65, "c": 8.598, "beta": 113.48}, "sites": [["Mn", "4e", 0.133, 0.1265, 0.0059], ["H", "4e", 0.4835, 0.1708, 0.609], ["P", "4e", 0.1777, 0.6762, 0.2415], ["P", "4e", 0.4024, 0.0377, 0.7516], ["O", "4e", 0.0762, 0.1499, 0.2084], ["O", "4e", 0.0915, 0.7486, 0.5929], ["O", "4e", 0.1904, 0.0999, 0.8035], ["O", "4e", 0.254, 0.5694, 0.1652], ["O", "4e", 0.3065, 0.5123, 0.5974], ["O", "4e", 0.4534, 0.0916, 0.6063], ["O", "4e", 0.4586, 0.709, 0.388]], "relaxed_in": "r²SCAN+U (U = 1.7 eV on Mn)", "starting_structure": "a measured one from the Crystallography Open Database"}, "values": {"mean_charges_e": {"Mn": 1.97, "H": 0.68, "P": 3.9, "O": -1.49}, "charges_of_unlike_sites_e": {"O1": -1.45, "O2": -1.46, "O3": -1.46, "O4": -1.59, "O5": -1.5, "O6": -1.46, "O7": -1.52}, "mean_basin_volumes_Å3": {"Mn": 8.0, "H": 1.2, "P": 2.8, "O": 15.5}}, "ground_state": {"method": "r²SCAN+U", "program": "our DFT code", "energy_above_hull_meV_per_atom": 0, "magnetic_order": "antiferromagnetic"}, "run_times": {"this_property": ["Our DFT code, r²SCAN+U single point with Bader charges (88 atoms, 48 k-points, spin-polarised): 6.8 min on 16 vCPUs (AMD EPYC)."]}}